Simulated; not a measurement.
{"formula": "Hf9In2Ga", "space_group": "P4/mmm", "property": "electric field gradients and quadrupole couplings", "method": {"name": "r²SCAN", "program": "dft", "known_error": "In our tests on 74 crystals, 83 quadrupole couplings of various elements lay typically 10% from the measured ones, and within 25% four times in five, though small ones can be far off."}, "notes": ["The gradients are for atoms at rest. Vzz is the tensor's principal value of largest size. A coupling is the size of eQVzz/h, for the isotope's tabulated quadrupole moment Q (Stone, IAEA, INDC(NDS)-0833, 2021). A site's number counts its element's sites in the structure's order.", "Spin–orbit coupling is left out, which can move the gradients at and beside Hf and In. In our tests it moved some heavy elements' by next to nothing, and Bi's in Bi₂Se₃ by over half."], "caution": "Some of these results are doubtful; see the notes after them.", "structure": {"cell": {"a": 4.377, "c": 13.117}, "sites": [["Hf", "1a", 0, 0, 0], ["Hf", "2e", 0, 0.5, 0.5], ["Hf", "2g", 0, 0, 0.33], ["Hf", "4i", 0, 0.5, 0.1602], ["In", "2h", 0.5, 0.5, 0.3305], ["Ga", "1c", 0.5, 0.5, 0]], "relaxed_in": "r²SCAN", "starting_structure": "a calculated one from the Alexandria database"}, "values": {"sites": {"Hf1": {"Vzz_1e21_V_per_m2": -10.1, "asymmetry": 0.0, "isotope": "177Hf", "quadrupole_coupling_size_MHz": 822, "highest_NQR_line_MHz": 176}, "Hf2": {"Vzz_1e21_V_per_m2": -15.9, "asymmetry": 0.01, "isotope": "177Hf", "quadrupole_coupling_size_MHz": 1292, "highest_NQR_line_MHz": 277}, "Hf3": {"Vzz_1e21_V_per_m2": -15.3, "asymmetry": 0.0, "isotope": "177Hf", "quadrupole_coupling_size_MHz": 1250, "highest_NQR_line_MHz": 268}, "Hf4": {"Vzz_1e21_V_per_m2": -12.7, "asymmetry": 0.02, "isotope": "177Hf", "quadrupole_coupling_size_MHz": 1031, "highest_NQR_line_MHz": 221}, "In": {"Vzz_1e21_V_per_m2": 0.49, "asymmetry": 0.0, "isotope": "115In", "quadrupole_coupling_size_MHz": 9.17, "highest_NQR_line_MHz": 1.53}, "Ga": {"Vzz_1e21_V_per_m2": -0.71, "asymmetry": 0.0, "Vzz_axis": "along c", "isotope": "69Ga", "quadrupole_coupling_size_MHz": 2.94, "highest_NQR_line_MHz": 1.47}}}, "ground_state": {"method": "r²SCAN", "program": "dft", "energy_above_hull_meV_per_atom": 35, "magnetic_order": "none"}, "notes_on_the_results": {"notes": ["By Löwdin's projections, Ga's p orbital along the axis of Vzz holds 0.88 electrons, and the two across it 0.87 each on average. These counts move charge from anions to cations, so they compare only between sites with like neighbours, and to about 0.03 electron. In our tests an imbalance of under 0.2 electron followed the gradient poorly.", "At Hf1, Hf2, Hf3, Hf4 and In, a coarser mesh of k-points may change the gradient by up to a quarter, or by 0.04 × 10²¹ V/m² where it is small."]}, "run_times": {"this_property": ["r²SCAN single point with electric field gradients (12 atoms, 726 k-points): 11 s on 16 vCPUs (AMD EPYC).", "r²SCAN single point with electric field gradients (12 atoms, 384 k-points): 51 s on 4 vCPUs (Intel Xeon).", "r²SCAN single point (12 atoms, 384 k-points): 70 s on 4 vCPUs (Intel Xeon).", "Together these used 11 vCPU-minutes."]}}